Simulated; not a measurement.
{"formula": "Fe3Se4S2", "space_group": "Pm", "property": "orbital make-up of the electronic states", "method": {"name": "r²SCAN, with Löwdin's projections of the states", "program": "our DFT code", "known_error": "In our tests on 61 crystals, our DFT code and VASP agreed within 0.05 eV on a centre and 1 point on a share nine times in ten, but another choice of orbitals often changes a share by 10 to 60% of itself, and typically moves a centre by 0.1 eV, or by 0.3 for an early metal's d and 0.7 for a metal's p."}, "notes": ["Our DFT code projects the states on free atoms' orbitals, made orthogonal by Löwdin's method, and our own script averages over energy, so counts and shares are approximate.", "A shell's centre is the mean energy of the middle 80% of its filled states, over all its element's atoms, and its marks are the means around their 10% and 90% points. Its count includes its share of the bonds, so a formally empty shell has one too.", "Energies are from the valence-band top, and states are counted down to −12 eV, or −17 for Se 4p and S 3p. A shell may have gaps between its marks, so its centre is a mean and needn't be a level. Weight in a distant band can pull a mark far out, and the centre too.", "The shares of the highest filled and the lowest empty state are means over any states that are degenerate with them. Those within 0.3 eV can differ, since a flatter band nearby can outweigh that state.", "The rest of the states lies in shells that aren't named, such as most elements' outer s, or in no orbital, as between the atoms. Most metals' empty p shells aren't projected on, so their neighbours' counts and shares take in part of that weight.", "These states are calculated without spin–orbit coupling, which would split Se 4p."], "values": {"filled_shells": {"Fe 3d": {"electrons_per_atom": 6.9, "centre_eV": -1.47, "lower_mark_eV": -4.2, "upper_mark_eV": -0.5}, "Se 4p": {"electrons_per_atom": 4.2, "centre_eV": -4.35, "lower_mark_eV": -7.3, "upper_mark_eV": -1.7}, "S 3p": {"electrons_per_atom": 4.4, "centre_eV": -4.39, "lower_mark_eV": -6.9, "upper_mark_eV": -1.9}}, "shares_within_0.3_eV_of_the_valence_band_top_percent": {"Fe 3d": 69, "Se 4p": 22, "S 3p": 6, "the rest": 4}, "shares_within_0.3_eV_of_the_conduction_band_bottom_percent": {"Fe 3d": 58, "S 3p": 19, "Se 4p": 13, "the rest": 10}, "shares_of_the_highest_filled_state_percent": {"Fe 3d": 44, "Se 4p": 42, "S 3p": 10, "the rest": 4}, "shares_of_the_lowest_empty_state_percent": {"Fe 3d": 81, "S 3p": 5, "Se 4p": 4, "the rest": 10}}, "structure": {"cell": {"a": 7.421, "b": 3.517, "c": 10.815, "beta": 99.01}, "sites": [["Fe", "1a", 0, 0, 0], ["Fe", "1a", 0.3325, 0, 0.6751], ["Fe", "1a", 0.6648, 0, 0.3348], ["Fe", "1b", 0.1686, 0.5, 0.3447], ["Fe", "1b", 0.4979, 0.5, 0.0052], ["Fe", "1b", 0.8373, 0.5, 0.6785], ["Se", "1a", 0.0167, 0, 0.6244], ["Se", "1a", 0.3153, 0, 0.0566], ["Se", "1a", 0.3484, 0, 0.2878], ["Se", "1a", 0.6506, 0, 0.7273], ["Se", "1a", 0.6817, 0, 0.9533], ["Se", "1a", 0.9833, 0, 0.3942], ["Se", "1b", 0.6524, 0.5, 0.4794], ["Se", "1b", 0.9857, 0.5, 0.1448], ["S", "1b", 0.0124, 0.5, 0.8663], ["S", "1b", 0.3218, 0.5, 0.8124], ["S", "1b", 0.3414, 0.5, 0.5367], ["S", "1b", 0.6737, 0.5, 0.1984]], "relaxed_in": "r²SCAN", "starting_structure": "a calculated one from the Materials Project"}, "ground_state": {"method": "r²SCAN", "program": "our DFT code", "energy_above_hull_meV_per_atom": 47, "magnetic_order": "none"}, "notes_on_the_results": {"notes": ["The remaining notes are on the crystal's structure and ground state.", "At its size, the gap in r²SCAN is typically 20 to 40% too narrow, by our tests, and can be under half the real one."]}, "run_times": {"this_property": ["Our DFT code, r²SCAN single point with density of states (18 atoms, 96 k-points, 768-point k-mesh for the density of states): 1.8 min on 16 vCPUs (AMD EPYC)."]}}